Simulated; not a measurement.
{"formula": "MgSn(BO3)2", "space_group": "R-3", "property": "point defect", "of": {"defect": "Al on Mg's site"}, "method": {"name": "r²SCAN supercell at one k-point, searched from several starting structures in PBEsol, corrected for its size, and set against HSE06's band edges", "program": "VASP 6.6.1, with our DFT code for the band edges and the permittivity, and pydefect 0.10.1 for the correction", "known_error": "Twenty donors' levels were 0.15 eV from measured ones on average, but the seven deeper than 0.1 eV were 0.4 off and the worst 1.4; formation energies were 0.5 eV off for Schottky and Frenkel pairs, nearly all in halides, and a like calculation of neutral oxygen vacancies was 0.8 eV off."}, "notes": ["Charges from +1 to −1 were calculated, in a supercell of 110 atoms whose images lie 10.3 Å apart. There, at one mean-value k-point, away from Γ, VASP relaxed eleven defect structures with PBEsol, and then, with r²SCAN, the best at each charge that the defect held. A relaxation stops, often at its first step in the second functional, once it is predicted to gain under 4 meV more in the first or 8 meV in the second, and that gain is counted. One that runs out of steps may have up to 50 meV left. The size correction (after Kumagai and Oba) uses a static permittivity of 7.4 to 8.4 by axis.", "The remaining notes are on the crystal's structure and ground state.", "The gap in r²SCAN is typically 20 to 30% too narrow, by our tests."], "caution": "Some of these results are doubtful; see the notes after them.", "structure": {"cell": {"a": 4.715, "c": 14.937}, "sites": [["Mg", "3a", 0, 0, 0], ["Sn", "3b", 0, 0, 0.5], ["B", "6c", 0, 0, 0.248], ["O", "18f", 0.0024, 0.2932, 0.2485]], "relaxed_in": "r²SCAN", "starting_structure": "a calculated one from the Materials Project"}, "values": {"host_band_gap_eV": 5.84, "stable_charges": null, "transition_levels": [{"charges": "+1/0", "above_valence_band_eV": null, "below_conduction_band_eV": null}, {"charges": "0/-1", "above_valence_band_eV": null, "below_conduction_band_eV": null}], "formation_energy_with_fermi_level_at_valence_band_top_eV": {"+1": -2.95, "0": null, "-1": 7.13}, "formation_energy_with_fermi_level_in_mid_gap_eV": -0.03, "growth_for_these_energies": {"favours_the_defect": "most", "chemical_potentials_from_elements_at_0_K_eV": {"Al": -4.49, "Mg": -4.15}, "in_equilibrium_with": ["solid SnO₂ from the Materials Project", "solid MgB₄O₇ from the Materials Project", "solid Al₄B₆O₁₅ from the Materials Project", "solid AlSnO(BO₃) (structure by analogy)"]}, "unpaired_electrons": {"+1": 0, "0": 1, "-1": 0}}, "ground_state": {"method": "r²SCAN", "program": "our DFT code", "energy_above_hull_meV_per_atom": 0, "magnetic_order": "none"}, "notes_on_the_results": {"notes": ["Aligned by the mean electrostatic potential, HSE06's valence-band top lies 0.89 eV below r²SCAN's, and its conduction-band bottom 0.25 eV above r²SCAN's, whose gap is 4.70 eV with the supercell's settings. These values leave out spin–orbit coupling, which hardly changes the ground state's gap. Unless it is said below, a deep level stays put while those edges move, so its depth changes by that edge's shift.", "The charges' crossing (+1/−1) lies 5.04 eV above the valence-band top.", "At a charge of +1, it has 6 O at 1.97 Å, where Mg had 6 O at 2.11 Å. At a charge of −1, it has 6 O at 1.79 to 2.02 Å, where Mg had 6 O at 2.11 Å. At a charge of 0 the defect has the localised electron. 44% of its orbital is on one Sn, with 40% in all on five O nearby. The Sn's 6 bonds to O, of 2.06 to 2.17 Å, lengthen by between 0.08 and 0.23 Å.", "The following capture's numbers are only for information, and aren't settled, since the energy of one of its two charges isn't. At a charge of 0 the defect can capture a hole from the valence-band top, which frees 4.50 eV. The atoms then move, by 2.0 amu^½ Å in mass-weighted distance, and give 1.53 eV to phonons, so the emission peaks at 2.97 eV. Of that relaxation, 0.34 eV is the correction for the cell's size, mostly for the ions' polarisation beyond it. The motion and its forces are only those within the cell. By the forces that set off that motion, the phonons' mean energy is 77 meV, and so the Huang–Rhys factor is 20. That makes the band 0.81 eV wide at half its height in the cold, and 0.85 eV at 300 K. The two states' parabolas cross 1.4 eV up, which is the classical barrier to capture without light. Any error in HSE06's gap passes into these energies.", "At a charge of 0 the electron is loosely trapped. In our tests such ones came out up to 1.1 eV deeper than in HSE06, so that charge's energy and levels aren't settled.", "These numbers aren't settled, and are only for information. The charges that came out stable are +1, 0 and −1. With the Fermi level at the valence-band top, the formation energy came out at 1.55 eV at a charge of 0. A localised carrier's energy is from an orbital of the distorted cell without it, and moves with its band edge from r²SCAN to HSE06. Counted from the valence-band top, the runs put the level (+1/0) at 4.50 eV and the level (0/−1) at 5.59 eV.", "O₂ is taken as no richer than at 1000 K and 1 bar, and all else is at 0 K. With the Fermi level less than 2.95 eV above the valence-band top its energy is below zero, so it would form until it had pushed the Fermi level back.", "Only the nearest neighbours are listed, so longer bonds may be left out. HSE06 often makes so wide a gap too narrow, by a few tenths of an eV or, in the widest, by over 2 eV, so levels may lie further from one edge or both than is given, and one just inside the true gap may be missed. The edges' error also passes into the formation energies of charged states, and of those with a shallow or localised carrier."]}, "run_times": {"this_property": ["Our DFT code, r²SCAN single point (10 atoms, 100 k-points): 6 s on 4 vCPUs (AMD EPYC).", "Our DFT code, HSE06 single point with band energies (10 atoms, 4×4×4 k-mesh, bands at 1 k-point): 15 s on 16 vCPUs (AMD EPYC).", "Our DFT code, r²SCAN single point with band energies (10 atoms, 200 k-points, bands at 4 k-points): 8 s on 4 vCPUs (AMD EPYC).", "Our DFT code, r²SCAN DFPT Γ-point phonons, permittivity and Born charges with their ground state (10 atoms, 100 k-points, further k-points of its own for the field's response): 16 s on 16 vCPUs (AMD EPYC).", "pydefect, finite-size charge corrections, 13 runs: 2 to 4 s each on 4 vCPUs, summing to 30 s.", "Its runs, timed or not, include those on the perfect crystal, and any on an element, but not those behind its hull of competing phases."]}}